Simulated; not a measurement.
{"formula": "Ti5Ru3", "space_group": "P4/mmm", "property": "plasma frequency and Fermi velocity", "method": {"name": "r²SCAN", "program": "The DFT code and BoltzTraP2 26.3.1", "known_error": "In our tests on 28 metals, its plasma frequencies missed the measured ones by 13% in the median and were mostly too high, most of all in the magnets Fe and FeSn, at 1.7 and 2.6 times the measured."}, "notes": ["BoltzTraP2 interpolated the bands from 396 irreducible k-points. The sums over the Fermi surface are at 300 K, without spin–orbit coupling. The plasma frequency is Drude's, unscreened. All electrons are taken to have one mean free path λ, which isn't calculated. Correlations that make electrons heavier are left out."], "structure": {"cell": {"a": 3.073, "c": 12.664}, "sites": [["Ti", "1a", 0, 0, 0], ["Ti", "2g", 0, 0, 0.2394], ["Ti", "2h", 0.5, 0.5, 0.381], ["Ru", "1b", 0, 0, 0.5], ["Ru", "2h", 0.5, 0.5, 0.1215]], "relaxed_in": "r²SCAN", "starting_structure": "a calculated one from the Alexandria database"}, "values": {"plasma_frequency_eV": 3.88, "rms_fermi_velocity_1e5_m_per_s": 3.67, "resistivity_times_mean_free_path_1e-16_ohm_m2": 12.9, "lowest_plasma_frequency_eV": 2.0, "highest_plasma_frequency_eV": 4.54, "resistivity_times_mean_free_path_along_best_axis_1e-16_ohm_m2": 9.43, "resistivity_times_mean_free_path_along_worst_axis_1e-16_ohm_m2": 47.1}, "ground_state": {"method": "r²SCAN", "program": "dft", "energy_above_hull_meV_per_atom": 8, "magnetic_order": "none"}, "notes_on_the_results": {"notes": ["The plasma frequency is 4.54 eV in the ab plane and 2.00 along c, with a root mean square of 3.88.", "The resistivity times λ is 9.43 × 10⁻¹⁶ Ω m² in the ab plane and 47.1 along c, with a harmonic mean of 12.9."]}, "run_times": {"this_property": ["r²SCAN single point with band energies, 2 runs (8 atoms, 392 k-points): 14 s (bands at 84 k-points) and 15 s (bands at 180 k-points) on 4 vCPUs (AMD EPYC).", "r²SCAN single point with band energies, 3 runs (8 atoms, 392 k-points): from 7 s (bands at 320 k-points) to 10 s (bands at 396 k-points) on 16 vCPUs, summing to 26 s.", "BoltzTraP2, band interpolation and Boltzmann transport, 3 runs (8 atoms, 7 bands): from 3 s (84 irreducible k-points) to 7 s (396 irreducible k-points) on 4 vCPUs (AMD EPYC), summing to 14 s.", "Together these used 9.8 vCPU-minutes."]}}